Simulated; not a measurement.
{"formula": "LaAg", "space_group": "Pm-3m", "property": "relaxed structure and ground state", "method": {"name": "SCAN", "program": "VASP 6.6.1", "in_general": "The crystal is relaxed with density functional theory in VASP, a plane-wave PAW code, using SCAN, a meta-GGA functional, with spin. DFT starts from a learned potential's guess (PET-MAD or PET-OMat) where that lies near the starting structure, and from the starting structure too where the guess goes far. A few collinear magnetic orders are tried wherever a moment survives, and the relaxation keeps the starting symmetry unless such an order lowers it. All this is at 0 K, for perfectly ordered crystals, without zero-point energy, spin–orbit coupling, a Hubbard U or long-range dispersion forces. VASP gives the energies, forces and stresses, and our own optimiser moves the atoms and the cell, with the stress corrected for the finite cutoff."}, "structure": {"cell": {"a": 3.799}, "sites": [["La", "1a", 0, 0, 0], ["Ag", "1b", 0.5, 0.5, 0.5]], "relaxed_in": "SCAN", "starting_structure": "a calculated one from the Materials Project", "before_relaxation": {"space_group": "Pm-3m", "cell": {"a": 3.811}, "sites": [["La", "1a", 0, 0, 0], ["Ag", "1b", 0.5, 0.5, 0.5]]}}, "values": {"volume_Å3_per_atom": 27.41, "density_g_per_cm3": 7.48, "formation_energy_eV_per_atom": -0.31, "band_gap_eV": 0.0, "magnetic_order": "none"}, "notes_on_the_results": {"notes": ["Relaxed LaAg: space group Pm-3m, 2 atoms in the primitive cell, 27.41 Å³ per atom, 7.48 g/cm³", "Neighbours: La has 8 Ag at 3.29 Å and 6 La at 3.80 Å. Ag has 8 La at 3.29 Å and 6 Ag at 3.80 Å.", "Formation energy: −0.310 eV per atom, from double hcp La (space group P6_3/mmc) and fcc Ag (space group Fm-3m).", "Magnetism: no moments. No lower state came from starting with parallel spins.", "Band gap (SCAN): none, so it is a metal. The density of states at the Fermi level, averaged over about 0.1 eV, is 0.65 per eV per atom."]}, "run_times": {"this_calculation": ["The learned potential PET-MAD, first guess at the structure, which DFT may not use (2 atoms): 10 s on 4 vCPUs (AMD EPYC).", "VASP, SCAN single point, 3 runs (2 atoms, light settings): from 22 s (5×5×5 k-mesh, spin-polarised) to 53 s (686 k-points, spin-polarised) on 4 vCPUs, summing to 1.8 min.", "The learned potential PET-OMat, finite-difference Hessian to precondition DFT's relaxation, 2 runs (2 atoms): 10 to 14 s each on 4 vCPUs (AMD EPYC).", "VASP, SCAN relaxation, 2 runs (2 atoms, 3 steps): 1.8 min (864 k-points) and 2.4 min (2,048 k-points) on 4 vCPUs (Intel Xeon).", "VASP, SCAN single point with band energies (2 atoms, 864 k-points, bands at 85 k-points): 60 s on 4 vCPUs (Intel Xeon).", "Together these used 30 vCPU-minutes."]}}